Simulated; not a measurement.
{"material": "amorphous Sb₁₄Te₈₆", "family": "selector and phase-change alloys", "design": {"base": "Te", "second": "Sb", "second_percent": 14, "third": null, "third_percent": 0, "fourth": null, "fourth_percent": 0}, "nominal_atomic_percent": {"Sb": 14.0, "Te": 86.0}, "method": "A learned potential (a NEP) made 4 melts of about 100 atoms at 1400 K. The DFT code then cooled them on r²SCAN+rVV10's own forces, from 1200 to 300 K at 14 K/ps under 0.3 GPa, at Γ, with large-core PAW datasets, a cutoff of 300 eV, a smearing of 0.15 eV, steps of 12 fs and a loose convergence of the electrons. It then relaxed the atoms and the volume at 0 K, with its usual datasets. The load was chosen to bring six trial glasses near their measured densities when a learned potential cooled them. So fast a quench leaves more disorder than a real glass has, and the composition may really crystallise or unmix. The DFT code calculated the cells in r²SCAN+rVV10 at Γ, without spin. A cell counts as relaxed if no force is over 0.15 eV/Å. A learned potential proposes how the ions follow a strain or a field, and directions in which it slides are pinned. That can leave one cell's modulus a fifth too high. The moduli are Voigt's averages, an upper bound. Neighbours are counted within 0.4 Å of the sum of their covalent radii but not across four-membered rings, and their means are over the atoms. The mean bond length averages each kind of bond's median. The formation energy is from the elements' crystals, in the same build and at the same cutoff but on their own k-meshes, with no correction. The electrons' responses are plain r²SCAN's. ε∞ and the Born charges are by perturbation theory, on a shifted 2×2×2 mesh. The spectrum is the DFT code's, of independent electrons on a 2×2×2 mesh, with the empty bands raised by HSE06's shift. Tauc's line is fitted where α is 100,000 to 400,000 per cm. The index is at 1550 nm, from that spectrum alone. The index leaves out the defects' absorption, below the Tauc gap or under 0.25 eV in r²SCAN. From that cut up to the foot of the range of Tauc's fit, or to 0.2 eV above the cut if that is higher, ε₂ is capped by a curve of Tauc's form, (1 − cut/E)², which is scaled to meet the spectrum there, so that ε₂ falls to zero with no step. That shape is a choice. The index's standard error holds the cut and the cap still. A nearly gapless cell's index can be a fifth from the others'. The gap between a cell's HSE06 levels is left out where its gap at Γ in r²SCAN+rVV10 is under 0.25 eV, as such a cell may have a lower state with spin. In plain r²SCAN the mean gap of the cells whose HSE06 gaps are given is 0.56 eV at Γ, but 0.35 eV on the spectrum's mesh, so a gap at Γ can overstate a cell's band gap.", "check_against_measurements": "None of these values has been checked against measurements.", "density_g_per_cm3": {"mean": 5.668, "standard_error": 0.02, "cells": 4}, "youngs_modulus_gpa": null, "refractive_index": {"mean": 4.787, "standard_error": 0.077, "cells": 4}, "static_dielectric_constant": {"mean": 33.646, "standard_error": 0.29, "cells": 2}, "tauc_gap_ev": {"mean": 0.665, "standard_error": 0.03, "cells": 4}, "mean_coordination": {"mean": 2.35, "standard_error": 0.037, "cells": 4}, "mean_bond_length_angstrom": {"mean": 2.845, "standard_error": 0.01, "cells": 4}, "formation_energy_ev_per_atom": {"mean": 0.079, "standard_error": 0.002, "cells": 4}, "reuss_lower_bound_on_youngs_modulus_gpa": null, "neighbours": {"Sb": {"Te": {"number": 3.214, "median_distance_angstrom": 2.866}}, "Te": {"Sb": {"number": 0.523, "median_distance_angstrom": 2.866}, "Te": {"number": 1.686, "median_distance_angstrom": 2.832}}}, "spectrum": {"note": "Near and below the gap it includes the defect states that so fast a quench leaves. There one cell's transition can dominate, and so coarse a mesh can exaggerate it.", "photon_energy_ev": [0.2, 0.7, 1.2, 1.7, 2.2, 2.7, 3.2, 3.7], "epsilon_2": [0.0, 3.536, 10.282, 18.603, 21.303, 20.14, 16.474, 12.45]}, "each_cells_hse06_gap_between_levels_at_gamma_ev": [null, 1.018, 0.615, null], "hse06_shift_of_the_spectrum_ev": 0.281, "each_cells_refractive_index": [5.004, 4.67, 4.772, 4.698], "notes_on_the_results": {"why_null": "Values of youngs_modulus_gpa and reuss_lower_bound_on_youngs_modulus_gpa that aren't known to be sound are left out.", "remarks": ["Cell 1 gave no response to a field. Its gap in r²SCAN is under 0.25 eV, at Γ or on a 2×2×2 mesh, which is too narrow for a response to a field.", "Cell 4 gave no response to a field. Its gap in r²SCAN is under 0.25 eV, at Γ or on a 2×2×2 mesh, which is too narrow for a response to a field.", "HSE06's highest filled and lowest empty levels at Γ may be a defect's.", "HSE06's shift is how much further apart it puts the six levels on each side of the gap, on average, than r²SCAN does.", "Tauc's line is fitted to the cells' mean r²SCAN spectrum of independent electrons, raised by HSE06's shift, where α is 100,000 to 400,000 cm⁻¹.", "The cells that have a spectrum have a mean density of 5.668 g/cm³.", "These cells' mean spectrum absorbs at the index's wavelength (α is about 30,000 cm⁻¹, before any cap), so that figure is the real part.", "The index depends on the place and the shape of its cut. With a linear ramp from 0.2 eV below the cut to 0.2 eV above it, in place of the cap, it would be 4.728."]}, "run_times": ["melt and quench on a learned NEP in LAMMPS, and an anneal on PET-MAD-S 1.6, of which only 4 hot melts are used here, 6 runs (100 atoms): 999 to 1,417 s each on 4 vCPUs (AMD EPYC).", "r²SCAN+rVV10 dynamics in the DFT code, for one of a quench's four stages, 16 runs (100 atoms): 174 to 280 s each on one H100.", "r²SCAN+rVV10 relaxation, 4 runs (100 atoms): 139 to 681 s each on 8 vCPUs (AMD EPYC, Intel Xeon).", "r²SCAN optical spectrum and HSE06 levels in the DFT code, 4 runs (100 atoms): 153 to 464 s each on 16 vCPUs (AMD EPYC, Intel Xeon).", "r²SCAN+rVV10 elastic constants in the DFT code, with the ions' moves proposed by the learned potential PET-MAD-S 1.6, 4 runs (100 atoms): 257 to 295 s each on 16 vCPUs (AMD EPYC).", "r²SCAN response to a field in the DFT code, 2 runs (100 atoms): 40 s each on one H100.", "r²SCAN+rVV10 force constants in the DFT code, along moves proposed by the learned potential PET-MAD-S 1.6, 2 runs (100 atoms): 194 to 216 s each on 16 vCPUs (Intel Xeon)."]}